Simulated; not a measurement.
{"formula": "VGe", "space_group": "Cmcm", "property": "magnetic moments under pressure", "method": {"name": "r²SCAN, from cells of slightly less and more volume with the shape and atoms relaxed, at 0 K", "program": "dft", "known_error": "In our tests of r²SCAN on three strongly magnetic metals, the net moment's fall with pressure was within 12% of the measured one in two of them, but three times too small in YFe₂, and in 29 crystals whose d ln m/d ln V was 1 or more, another meta-GGA found no magnetic order in half, and typically differed by a factor of two in the rest."}, "notes": ["r²SCAN can give V, Cr or Mn moments that are too large, or that the real metal lacks, and may then make it far too soft. In one test, on ten metals in which a third or more of the atoms were of those elements and had at least 1 μB, three bulk moduli were 24 to 43% below the measured ones, and the rest within 18%.", "The remaining notes are on the crystal's structure and ground state.", "r²SCAN can give a metal moments that are too large, or that the real one lacks, and can choose the wrong order."], "caution": "The crystal's structure or ground state is in some doubt; see the notes after the results.", "values": {"log_moment_slope_with_log_volume": 5.54, "hydrostatic_bulk_modulus_GPa": 118}, "structure": {"cell": {"a": 3.28, "b": 9.026, "c": 11.976}, "sites": [["V", "4c", 0, 0.1042, 0.25], ["V", "8f", 0, 0.4346, 0.114], ["Ge", "4c", 0, 0.8163, 0.25], ["Ge", "8f", 0, 0.1448, 0.0442]], "relaxed_in": "r²SCAN", "starting_structure": "a calculated one from the Alexandria database"}, "ground_state": {"method": "r²SCAN", "program": "dft", "energy_above_hull_meV_per_atom": 95, "magnetic_order": "antiferromagnetic"}, "notes_on_the_results": {"notes": ["With 2% less and more volume (steps of 0.02 in ln V), and the shape and atoms relaxed, in the same magnetic order, the pressure changes by +2.47 and −2.23 GPa, which is a bulk modulus of 118 GPa. Each 1% of volume changes a by 0.32%, b by 0.31% and c by 0.36%.", "The integral of the spin density's size, which is 0.63 μB per atom, changes by −11.61% when squeezed and by +10.56% when stretched, so d ln m/d ln V is 5.54.", "The remaining notes are on the crystal's structure and ground state.", "Another structure of this formula, one built by analogy with a form of MnGe, in space group P2_13, lies 20 meV per atom below the crystal."]}, "run_times": {"this_property": ["r²SCAN relaxation in a fixed cell, 6 runs (24 atoms, 240 k-points, spin-polarised): from 52 s to 3.2 min (both of those: 3 steps) on 16 vCPUs, summing to 9.7 min."]}}